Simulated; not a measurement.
{"formula": "RbAcCuO3", "space_group": "C2/m", "property": "altermagnetism and spin splitting", "method": {"name": "r²SCAN+U (U = 3 eV on Cu)", "program": "dft", "known_error": "Its classing of a given order agreed with a second analysis for all 137 antiferromagnets in our tests, so it is as sure as the calculated order and structure."}, "notes": ["The values leave out spin–orbit coupling.", "The remaining notes are on the crystal's structure and ground state.", "In our tests on ten oxides and oxychlorides of divalent Cu, the gap in r²SCAN with a U missed measured ones by 0.4 eV on average, and was from 1.0 too narrow to 0.4 too wide.", "r²SCAN+U can choose the wrong magnetic order, or give one to a crystal that really has none."], "structure": {"cell": {"a": 13.683, "b": 4.054, "c": 7.779, "beta": 106.2}, "sites": [["Rb", "4i", 0.138, 0, 0.0634], ["Cu", "4i", 0.4917, 0, 0.7128], ["Ac", "4i", 0.1506, 0, 0.5863], ["O", "4i", 0.0082, 0, 0.3015], ["O", "4i", 0.3429, 0, 0.6302], ["O", "4i", 0.3614, 0, 0.223]], "relaxed_in": "r²SCAN+U (U = 3 eV on Cu)", "starting_structure": "a calculated one from the Alexandria database"}, "values": {"is_altermagnet": false, "largest_spin_moment_within_a_sphere_μB": 0.53}, "ground_state": {"method": "r²SCAN+U", "program": "dft", "energy_above_hull_meV_per_atom": 10, "magnetic_order": "antiferromagnetic"}, "notes_on_the_results": {"notes": ["In the calculated order, spins are opposed in all of the Cu–Cu pairs at 3.38 Å and in all at 4.05 Å. The real crystal's pattern can be another.", "It isn't an altermagnet, since a translation takes one spin's atoms to the other's, which makes the two spins' bands the same at every k-point. None of the orders that were searched is one."]}}